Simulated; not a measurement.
{"title": "Diffusion of Sn through CuAl₂, by Al vacancies", "series": ["Guests in CuAl₂, on the Al site", "Sn in intermetallic compounds, on a host atom's site"], "method": "Plane-wave PAW DFT in our DFT code, in a neutral periodic cell of the ideal crystal, of fixed size, at 0 K, with no zero-point energy or spin–orbit coupling. The learned potential PET-MAD-S 1.6 proposed starting structures, and gives none of the values. r²SCAN relaxed them with quicker settings: a 2×2×2 k-mesh, a smearing of 0.2 eV, coarser grids, larger cores for a host's late metals, and plane waves that fade out around 390 eV. r²SCAN's energies are single points at those structures, on a 6×6×5 mesh (interpolated from a coarser one) with that cutoff at 450 eV and a search for lower electronic and magnetic states, and are extrapolated from a smearing of 0.1 eV to none. PBEsol, RPBE and optB86b-vdW gave single points on the coarse mesh, with spin only where r²SCAN has moments and with those structures stretched to each one's own lattice, and take r²SCAN's correction for the mesh.", "search": "The potential found 16 forms and tried 70 paths between them. r²SCAN then made 15 relaxations, screened the saddles that could matter by single points, and made 14 climbing-image elastic bands, from bent starts. No saddle's vibrations were calculated. The search allows one vacancy, within 5.6 Å of the guest, and at most one host atom on a wrong site, so it leaves out clusters of vacancies. This is diffusion through the perfect lattice, while in a real film grain boundaries are often much faster.", "definitions": "The migration barrier is the highest saddle of the lowest path found on which the guest can travel without end, over the defect's lowest form. The pair has to travel as a whole, so the vacancy must also get round the guest, or leave it and come back. A binding energy is positive where the two attract. The activation energies are the highest saddle over the lone guest on its site, with and without the cost of making the vacancy, and hold at low temperature while few guests are paired. But where a vacancy costs less than the binding energy, most guests on these sites are paired in equilibrium, so the one with equilibrium vacancies counts from the pair, and equals the migration barrier. Clusters aren't allowed for. A guest that prefers another sort of site has to pay that difference too. A removed host atom goes to a reservoir at either of two limits. Each is where the host meets that pure element (face-centred cubic Cu; face-centred cubic Al) or, if that comes first, where the other element's vacancies cost nothing. Each method has its own limits, which are named as in r²SCAN. These are outer bounds, which ignore antisites, the host's other compounds and any that the guest would form. A relaxation volume is by how much the defect would swell the crystal at a fixed shape (which the bulk modulus also assumes), and directions are on the conventional cell's three axes.", "known_errors": "Against measurements, the main method's activation energies with equilibrium vacancies, taken at a pure element's chemical potential or midway between the two and not at these records' narrower limits, were 51% off on average (2.25 eV, and at worst 101% too high, for Mo in MoSi₂) for 10 cases in TiC, ZrC, NbC, NiAl, MoSi₂, TiSi₂, CoSi₂ and TiN, and 9 were too high. That misses our mark for the values. The other functionals erred alike. The cell's size and the search's limits explain a part. The rest, which wasn't tested, is probably that real samples are off stoichiometry, and diffuse by clusters of defects or along boundaries. So diffusion in a real film may be many decades faster. The barrier wasn't checked apart from the other terms. In tests, a final mesh 1.6 times as dense moved 9 barriers by 0.01 eV on average (0.4% of their size, and 0.03 eV at most), and 21 vacancies' formation energies by 0.03 eV on average (1.4% of their size, and 0.13 eV at most). Cells of twice the size moved 14 barriers by 0.09 eV on average (3.0% of their size, and 0.39 eV at most), and 12 vacancies' formation energies by 0.07 eV on average (2.3% of their size, and 0.29 eV at most). VASP in our DFT code's place moved 7 barriers by 0.01 eV on average (0.3% of their size, and 0.02 eV at most), and 4 vacancies' formation energies by 0.01 eV on average (0.3% of their size, and 0.02 eV at most). The search can miss a lower path or form. Of 53 routes that a test searched again, twice as hard and with other potentials, 4 ended with a saddle or a resting form over 0.1 eV lower, and 2 with one that much higher, by up to 23% of the barrier. Binding energies are less sure in proportion. The denser mesh moved 7 of them by 0.03 eV on average (9% of their size, and 0.06 eV at most), and the larger cells moved 10 by 0.04 eV (10%, and 0.14 eV at most).", "doubts": ["Some of these results are doubtful; see the notes after them."], "host": {"name": "CuAl₂", "structure": "the θ phase", "space_group": "I4/mcm (140)", "r²SCAN lattice constants, Å": [6.001, 6.001, 4.801], "r²SCAN bulk modulus, GPa": 114, "supercell": "96 sites, at least 12 Å from their images", "formation energy, eV per atom": {"r²SCAN": -0.16, "PBEsol": -0.17, "RPBE": -0.15, "optB86b-vdW": -0.16}, "r²SCAN mean Bader charges, e": {"Cu": -2.1, "Al": 1.06}, "r²SCAN chemical potentials, in eV from the pure elements'": {"Cu-rich": {"Cu": 0.0, "Al": -0.24}, "Al-rich": {"Cu": -0.48, "Al": 0.0}}}, "values": {"migration barrier, eV": {"r²SCAN": 0.78, "PBEsol": 0.75, "RPBE": 0.73, "optB86b-vdW": 0.74}, "vacancy's formation energy, eV": {"against pure Al": {"r²SCAN": 1.32, "PBEsol": 1.5, "RPBE": 1.3, "optB86b-vdW": 1.39}, "Cu-rich": {"r²SCAN": 1.09, "PBEsol": 1.24, "RPBE": 1.07, "optB86b-vdW": 1.16}, "Al-rich": {"r²SCAN": 1.32, "PBEsol": 1.5, "RPBE": 1.3, "optB86b-vdW": 1.39}}, "activation energy with equilibrium vacancies, eV": {"Cu-rich": {"r²SCAN": 1.63, "PBEsol": 1.74, "RPBE": 1.53, "optB86b-vdW": 1.63}, "Al-rich": {"r²SCAN": 1.87, "PBEsol": 2.0, "RPBE": 1.76, "optB86b-vdW": 1.86}}, "binding energy of the lowest pair, eV": {"r²SCAN": 0.24, "PBEsol": 0.25, "RPBE": 0.28, "optB86b-vdW": 0.27}, "activation energy at a fixed concentration of vacancies, eV": {"r²SCAN": 0.54, "PBEsol": 0.5, "RPBE": 0.46, "optB86b-vdW": 0.47}, "r²SCAN binding energy of a pair 5.51 Å apart, partly with the quicker settings, eV": 0.0, "the path's highest hop that moves the guest": {"in which": "the guest moves 2.54 Å", "its top over the lowest pair, eV": {"r²SCAN": 0.61, "PBEsol": 0.63, "RPBE": 0.64, "optB86b-vdW": 0.62}}, "directions": "That barrier is for travel within the (1 1 0) plane or any equivalent. A vacancy that goes further than 5.6 Å from the guest wasn't tried, and might open more directions at that barrier.", "migration barrier in all three dimensions (an upper bound), eV": {"r²SCAN": 1.05, "PBEsol": 1.09, "RPBE": 0.96, "optB86b-vdW": 0.97}, "agreement": "r²SCAN, PBEsol, RPBE and optB86b-vdW put the migration barrier from 0.73 to 0.78 eV, a spread of 6% of r²SCAN's value."}, "rates": {"about": "Each is log₁₀ of a rate in s⁻¹, as ν exp(−E/kT) with that functional's energy. ν is 3.7 THz, the frequency in a sine-shaped well of the limiting hop's r²SCAN height, length and mass. That leaves out the entropy and the number of equivalent hops, which can add two or more decades, and an error of 0.1 eV is 0.75 decades at 400 °C.", "one pair's passages over the highest saddle": {"100 °C": {"r²SCAN": 2.0, "PBEsol": 2.4, "RPBE": 2.7, "optB86b-vdW": 2.6}, "400 °C": {"r²SCAN": 6.7, "PBEsol": 6.9, "RPBE": 7.1, "optB86b-vdW": 7.1}, "800 °C": {"r²SCAN": 8.9, "PBEsol": 9.0, "RPBE": 9.1, "optB86b-vdW": 9.1}}}, "the lowest form, in r²SCAN": {"form": "The guest is on a site of Al, 0.18 Å from its centre. Empty site: Al (2.7 Å from the guest).", "guest's nearest atoms' distances, Å": {"Cu": [2.6, 2.6, 2.68, 2.68], "Al": [2.81, 3.0, 3.0, 3.02, 3.18, 3.18, 3.24, 3.24, 3.3, 3.3]}, "guest's Bader charge, e": -0.22, "guest's Bader volume, Å³": 22.9, "guest's moment, μB": 0.0, "relaxation volume, Å³": 4.7, "atoms around the guest (x y z from it, Å)": "Cu 2.13 1.05 1.04; Cu -1.06 -2.13 1.04; Cu 2.07 1.00 -1.37; Cu -1.00 -2.07 -1.37; Al -1.98 1.98 -0.21; Al 0.03 1.94 2.29; Al -1.94 -0.03 2.29; Al 1.07 -1.08 -2.60; Al 1.07 -2.99 -0.16; Al 2.99 -1.08 -0.16; Al -0.02 1.93 -2.60; Al -1.93 0.02 -2.60; Al 1.13 3.09 -0.19; Al -3.09 -1.13 -0.19"}, "the highest saddle, in r²SCAN": {"on a hop in which": "an atom of Al moves 2.69 Å", "that atom's nearest atoms' distances, Å": {"Al": [2.76, 2.76, 2.79, 2.79, 2.9, 2.99], "Cu": [3.15, 3.16, 3.18, 3.19, 3.25, 3.26, 3.28, 3.28]}, "guest's nearest atoms' distances, Å": {"Cu": [2.64, 2.64, 2.64, 2.64], "Al": [2.76, 2.98, 3.02, 3.06, 3.07, 3.07, 3.07, 3.22, 3.22, 3.32, 3.32]}, "guest's moment, μB": 0.0, "relaxation volume, Å³": 3.1, "atoms around the guest (x y z from it, Å)": "Cu 2.18 0.89 -1.20; Cu -0.89 -2.18 -1.21; Cu 2.16 0.89 1.23; Cu -0.89 -2.17 1.22; Al -1.95 1.95 0.01; Al 1.22 -1.22 -2.43; Al 1.17 -1.16 2.53; Al -1.87 -0.11 2.41; Al 0.10 1.86 2.44; Al 0.08 1.85 -2.45; Al -1.85 -0.08 -2.46; Al 1.22 2.98 -0.02; Al -2.98 -1.22 -0.02; Al 1.20 -3.10 0.00; Al 3.10 -1.20 0.00"}, "path": {"about": "Energies here are r²SCAN's with the quicker settings, over form A, which is the lowest with the final ones. These hops can be repeated without end, and each round advances the guest by 2.4 Å along [0 0 1] on average.", "forms": {"A": {"energy, eV": 0.0, "form": "The guest is on a site of Al, 0.18 Å from its centre. Empty site: Al (2.7 Å from the guest)."}, "B": {"energy, eV": 0.25, "form": "The guest is on a site of Al, 0.09 Å from its centre. Empty site: Al (4.8 Å from the guest)."}, "C": {"energy, eV": 0.24, "form": "The guest is on a site of Al, 0.16 Å from its centre. Empty site: Al (5.4 Å from the guest)."}, "D": {"energy, eV": 0.18, "form": "The guest is on a site of Al, 0.21 Å from its centre. Empty site: Al (4.7 Å from the guest)."}, "E": {"energy, eV": 0.02, "form": "The guest is on a site of Al, 0.49 Å from its centre. Empty site: Al (2.2 Å from the guest)."}}, "hops": [{"from": "A", "to": "B", "in which": "an atom of Al moves 2.51 Å", "top, eV": 0.62}, {"from": "B", "to": "C", "in which": "an atom of Al moves 2.69 Å", "top, eV": 0.81}, {"from": "C", "to": "D", "in which": "an atom of Al moves 2.53 Å", "top, eV": 0.77}, {"from": "D", "to": "E", "in which": "an atom of Al moves 2.37 Å", "top, eV": 0.57}, {"from": "E", "to": "D", "in which": "an atom of Al moves 2.37 Å", "top, eV": 0.57}, {"from": "D", "to": "C", "in which": "an atom of Al moves 2.53 Å", "top, eV": 0.77}, {"from": "C", "to": "B", "in which": "an atom of Al moves 2.69 Å", "top, eV": 0.81}, {"from": "B", "to": "A", "in which": "an atom of Al moves 2.51 Å", "top, eV": 0.62}, {"from": "A", "to": "A", "in which": "the guest moves 2.54 Å", "top, eV": 0.62}]}, "notes_on_the_results": {"doubts": ["A host atom's hop limits the path, and atoms can take wrong sites well under its top. Cycles with two host atoms on wrong sites weren't tried, so the barrier is an upper bound."]}, "run_times": ["r²SCAN relaxation of the perfect supercell, in our DFT code (96 atoms): 31 s on 16 vCPUs (AMD EPYC).", "r²SCAN single points at the full cutoff, on the fine mesh with a search for lower electronic states, and on the coarse mesh, in our DFT code, 12 runs (95 to 96 atoms): 381 to 608 s each on 16 vCPUs (AMD EPYC).", "single points in PBEsol, RPBE, optB86b-vdW, in our DFT code, 4 runs (95 to 96 atoms): 53 to 1,040 s each on 8 vCPUs (AMD EPYC).", "relaxations of a reference crystal or molecule in each functional, in our DFT code, 8 runs (1 to 6 atoms): 5 to 119 s each on 8 vCPUs (AMD EPYC).", "a search for forms and paths with the learned potential PET-MAD-S 1.6, which only proposes structures (95 atoms): 565 s on 8 vCPUs (AMD EPYC).", "a stretch of the search for the lowest path, which is many r²SCAN relaxations and elastic bands, in our DFT code (95 atoms): 2,331 s on 16 vCPUs (AMD EPYC).", "a search for single sites' forms with the learned potential PET-MAD-S 1.6, which only proposes structures, 2 runs (95 to 96 atoms): 66 to 171 s each on 4 vCPUs (Intel Xeon).", "r²SCAN relaxations of one site, in our DFT code, 2 runs (95 to 96 atoms): 47 to 50 s each on 8 vCPUs (AMD EPYC)."]}